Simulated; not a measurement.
{"material": "amorphous La₆₃Si₂₈Hf₉ oxide", "family": "amorphous high-κ oxides", "design": {"base": "La", "second": "Si", "second_percent": 28, "third": "Hf", "third_percent": 9, "fourth": null, "fourth_percent": 0, "nitrogen": 0}, "nominal_atomic_percent": {"Hf": 3.35, "La": 23.46, "O": 62.76, "Si": 10.43}, "method": "One cell of this glass, which learned potentials quenched from the melt and DFT then relaxed. One cell's values scatter about the glass's. Springs kept the hot anions from pairing. So fast a quench leaves more disorder than a real glass has, and the composition may really crystallise or unmix. VASP then calculated the cells in r²SCAN+rVV10 at one k-point, without spin. A cell counts as relaxed if no force is over 0.15 eV/Å. A learned potential proposes how the ions follow a strain or a field, and directions in which it slides are pinned. That can leave one cell's modulus a fifth too high. The moduli are Voigt's averages, an upper bound. Neighbours are counted within 1.32 times the cation's usual distance to its three nearest anions, and their means are over the cations. The mean bond length averages each kind of bond's median. The formation energy is from the elements' crystals and molecules, whose runs had their own cutoff and k-meshes, with no correction. The electrons' responses are plain r²SCAN's. The spectrum is of independent electrons on a finer mesh, with the empty bands raised by HSE06's shift. Tauc's line is fitted where α is 30,000 to 200,000 per cm, and no gap is given where it ends well below the cells' lowest transitions. The index is at 633 nm, from ε∞ in a finite field, with that spectrum's dispersion.", "check_against_measurements": {"summary": "Against measurements on dense films and bulk glasses of oxides and oxynitrides, this method's mean error, and its root-mean-square error in a change, were: density 1% low and 5% (45 cases); Young's modulus 18% low and 21% (29 cases); index 1% high and 3% (34 cases); dielectric constant κ 3% low and 37% (76 cases); Tauc gap 13% low and 23% (31 cases, and 1 with no value). Over amorphous materials of all sorts, they were 1% high and 2% for 50 bond lengths, and 1% high and 13% for 53 coordination numbers. No formation energy or thermal conductivity was compared.", "properties": {"density": {"bar": "met", "least_change_taken_as_resolved": "12%"}, "Young's modulus": {"bar": "missed, with an error in a change of 21% (23% among films), against a bar of 11% and 64% for predicting no change", "least_change_taken_as_resolved": "26%"}, "refractive index": {"bar": "missed, with an error in a change of 4.1% among films, against a bar of 3.5% and 19% for predicting no change", "least_change_taken_as_resolved": "7%"}, "dielectric constant κ": {"bar": "missed, with an error in a change of 37% (45% among films), against a bar of 15% and 90% for predicting no change", "least_change_taken_as_resolved": "57%"}, "Tauc gap": {"bar": "missed, with an error in a change of 23%, against a bar of 9% and 39% for predicting no change", "least_change_taken_as_resolved": "26%"}, "mean bond length": {"bar": "missed, with an error in a change of 2.7% among films, against a bar of 2% and 22% for predicting no change", "least_change_taken_as_resolved": "4%"}, "mean coordination number": {"bar": "missed, with an error in a change of 13% (15% among films), against a bar of 10% and 69% for predicting no change", "least_change_taken_as_resolved": "17%"}}}, "known_limit": "In the comparison with measurements, five of nine films with much La or Zr had a calculated κ of 1.6 to 1.8 times the measured one, though two of LaLuO₃ had a third too little. So a rise in κ that comes from adding either may not be real.", "atoms_in_the_cell": {"Hf": 3, "La": 24, "O": 64, "Si": 11}, "density_g_per_cm3": 5.683, "youngs_modulus_gpa": 79.472, "mean_coordination": 6.158, "mean_bond_length_angstrom": 2.306, "formation_energy_ev_per_atom": -3.58, "static_dielectric_constant": 18.379, "refractive_index": 1.932, "tauc_gap_ev": 5.71, "bulk_modulus_gpa": 75.632, "shear_modulus_gpa": 29.992, "electronic_dielectric_constant": 3.64, "hse06_gap_between_levels_at_gamma_ev": 5.443, "failures": [], "structure_from_the_learned_potential": {"cubic_cell_side_angstrom": 11.529, "positions_angstrom": {"Hf": [[3.472, 7.37, 0.946], [8.027, 10.209, 2.819], [9.861, 1.429, 7.287]], "La": [[7.304, 10.915, 8.35], [9.82, 7.791, 8.866], [7.82, 4.838, 5.312], [0.097, 4.595, 6.211], [10.912, 4.156, 10.841], [9.806, 6.505, 2.793], [6.701, 3.148, 10.444], [3.358, 3.814, 0.197], [6.376, 0.888, 4.97], [10.43, 9.958, 5.789], [8.312, 3.093, 2.254], [5.27, 11.44, 0.865], [5.302, 8.439, 3.554], [1.102, 10.155, 2.472], [1.535, 1.18, 5.923], [1.116, 10.379, 9.059], [7.052, 8.396, 0.018], [2.054, 8.066, 5.911], [0.589, 3.365, 2.767], [5.491, 6.765, 7.668], [9.512, 0.102, 11.183], [4.169, 1.215, 8.982], [2.0, 6.513, 9.45], [4.005, 3.817, 4.627]], "O": [[6.045, 4.048, 1.204], [7.396, 6.149, 0.402], [6.428, 3.146, 4.512], [8.367, 8.662, 7.145], [1.625, 3.459, 4.846], [4.986, 9.325, 7.875], [8.125, 1.977, 0.314], [6.562, 7.343, 5.521], [1.427, 0.978, 3.462], [2.691, 8.026, 2.927], [7.95, 9.56, 4.829], [0.164, 8.475, 7.505], [3.864, 1.237, 4.484], [2.796, 10.794, 7.279], [2.103, 4.828, 7.648], [3.727, 6.145, 11.006], [3.212, 6.159, 4.585], [3.242, 2.728, 2.522], [6.406, 1.482, 8.96], [7.64, 8.32, 2.43], [6.099, 10.708, 3.174], [11.312, 11.406, 7.348], [10.382, 5.427, 8.236], [8.768, 4.026, 9.703], [11.171, 9.201, 10.457], [7.678, 10.643, 0.903], [5.494, 7.895, 9.815], [0.903, 9.807, 4.772], [1.52, 4.61, 10.495], [10.547, 0.948, 5.086], [7.769, 5.631, 7.769], [10.865, 8.365, 1.517], [11.104, 1.763, 10.502], [1.62, 8.007, 0.296], [10.272, 4.524, 1.572], [11.016, 6.719, 10.832], [9.163, 7.191, 5.075], [7.517, 5.409, 2.915], [3.289, 7.273, 7.602], [5.27, 0.001, 6.815], [2.036, 0.816, 10.151], [4.733, 1.839, 11.255], [8.299, 0.448, 6.458], [2.431, 5.623, 2.004], [9.863, 4.441, 4.366], [0.674, 6.448, 3.949], [8.406, 9.381, 9.929], [0.435, 11.427, 0.525], [5.193, 6.483, 2.022], [4.102, 9.41, 5.412], [9.184, 0.641, 8.981], [3.319, 2.515, 7.024], [0.049, 2.551, 7.082], [4.673, 4.72, 6.824], [3.309, 11.467, 2.131], [4.744, 8.942, 1.074], [10.397, 1.8, 2.49], [5.267, 10.543, 10.12], [8.293, 0.851, 3.501], [4.107, 3.718, 9.218], [9.001, 3.423, 7.094], [10.122, 10.699, 3.178], [1.334, 2.497, 0.68], [3.021, 9.09, 9.752]], "Si": [[7.982, 8.148, 5.645], [3.49, 3.987, 7.726], [3.01, 1.212, 3.089], [9.936, 0.761, 3.613], [4.589, 9.196, 9.503], [8.955, 4.612, 8.23], [11.52, 8.066, 0.07], [0.919, 1.249, 11.266], [2.186, 6.483, 3.359], [4.247, 10.291, 6.749], [6.496, 5.558, 1.616]]}}, "structure_relaxed_by_dft": {"cubic_cell_side_angstrom": 11.498, "positions_angstrom": {"Hf": [[3.466, 7.378, 0.92], [8.016, 10.183, 2.816], [9.835, 1.423, 7.296]], "La": [[7.275, 10.869, 8.334], [9.781, 7.777, 8.829], [7.776, 4.828, 5.318], [0.075, 4.564, 6.189], [10.879, 4.135, 10.829], [9.758, 6.493, 2.795], [6.699, 3.117, 10.423], [3.35, 3.81, 0.185], [6.374, 0.865, 4.965], [10.382, 9.938, 5.79], [8.296, 3.091, 2.262], [5.262, 11.421, 0.849], [5.275, 8.435, 3.536], [1.106, 10.122, 2.465], [1.527, 1.157, 5.899], [1.114, 10.355, 9.064], [7.038, 8.36, 0.035], [2.03, 8.017, 5.903], [0.593, 3.362, 2.759], [5.476, 6.766, 7.641], [9.499, 0.066, 11.162], [4.147, 1.237, 8.933], [1.953, 6.495, 9.422], [3.998, 3.79, 4.601]], "O": [[6.006, 4.041, 1.191], [7.416, 6.119, 0.407], [6.418, 3.13, 4.493], [8.298, 8.655, 7.142], [1.612, 3.44, 4.829], [4.977, 9.299, 7.857], [8.063, 1.93, 0.347], [6.539, 7.297, 5.491], [1.424, 0.961, 3.453], [2.691, 8.006, 2.892], [7.875, 9.557, 4.824], [0.178, 8.423, 7.512], [3.868, 1.213, 4.47], [2.79, 10.791, 7.289], [2.1, 4.843, 7.578], [3.693, 6.142, 10.955], [3.262, 6.149, 4.546], [3.251, 2.702, 2.499], [6.381, 1.486, 8.922], [7.637, 8.286, 2.445], [6.084, 10.701, 3.155], [11.259, 11.359, 7.362], [10.373, 5.426, 8.217], [8.757, 4.019, 9.692], [11.119, 9.175, 10.427], [7.665, 10.596, 0.901], [5.49, 7.865, 9.793], [0.887, 9.775, 4.777], [1.51, 4.566, 10.43], [10.543, 0.965, 5.071], [7.752, 5.651, 7.784], [10.809, 8.343, 1.52], [11.078, 1.749, 10.445], [1.601, 7.994, 0.298], [10.233, 4.518, 1.582], [10.98, 6.687, 10.799], [9.164, 7.221, 5.075], [7.477, 5.391, 2.926], [3.269, 7.277, 7.606], [5.264, 11.497, 6.799], [2.057, 0.825, 10.121], [4.715, 1.85, 11.206], [8.319, 0.401, 6.439], [2.428, 5.584, 1.987], [9.819, 4.431, 4.372], [0.695, 6.415, 3.956], [8.38, 9.363, 9.908], [0.444, 11.378, 0.499], [5.181, 6.49, 1.983], [4.074, 9.378, 5.401], [9.13, 0.658, 8.985], [3.316, 2.525, 6.977], [0.058, 2.529, 7.088], [4.691, 4.724, 6.775], [3.295, 11.406, 2.112], [4.745, 8.941, 1.045], [10.383, 1.784, 2.457], [5.269, 10.527, 10.088], [8.281, 0.854, 3.493], [4.105, 3.746, 9.176], [8.978, 3.427, 7.084], [10.101, 10.656, 3.173], [1.319, 2.493, 0.685], [3.013, 9.082, 9.763]], "Si": [[7.94, 8.139, 5.631], [3.493, 4.004, 7.676], [3.011, 1.186, 3.073], [9.929, 0.757, 3.599], [4.582, 9.172, 9.488], [8.938, 4.618, 8.221], [11.473, 8.041, 0.073], [0.922, 1.248, 11.225], [2.204, 6.458, 3.34], [4.229, 10.264, 6.734], [6.477, 5.546, 1.609]]}}, "run_times": ["melt and quench on the learned potential PET-MAD-S 1.6 (with VASP's single points, to correct its pressure), 6 runs (102 atoms): 6,089 to 8,010 s each on 4 vCPUs (AMD EPYC).", "r²SCAN+rVV10 relaxation in VASP, 6 runs (102 atoms): 351 to 4,466 s each on 16 vCPUs (AMD EPYC, Intel Xeon).", "r²SCAN response to a field in VASP, 4 runs (102 atoms): 1,343 to 4,394 s each on 16 vCPUs (AMD EPYC, Intel Xeon).", "r²SCAN+rVV10 force constants in VASP, 4 runs (102 atoms): 823 to 2,048 s each on 16 vCPUs (AMD EPYC, Intel Xeon).", "r²SCAN+rVV10 elastic constants in VASP, 6 runs (102 atoms): 1,214 to 5,939 s each on 16 vCPUs (AMD EPYC, Intel Xeon).", "HSE06 levels in VASP, 4 runs (102 atoms): 316 to 604 s each on 16 vCPUs (AMD EPYC, Intel Xeon).", "r²SCAN optical spectrum in VASP, 4 runs (102 atoms): 1,256 to 1,611 s each on 16 vCPUs (AMD EPYC, Intel Xeon)."]}